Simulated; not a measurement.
{"formula": "BaSrTi2O6", "space_group": "I4mm", "property": "point defect", "of": {"defect": "O vacancy", "site": ["O", "4b", 0, 0.5, 0.0125]}, "method": {"name": "HSE06 supercell at one k-point, with the atoms relaxed from where r²SCAN left them after a search in PBEsol, and corrected for its size, with r²SCAN's changes of energy in a larger supercell of 130 atoms", "program": "VASP 6.6.1, with our DFT code for the band gap and the permittivities, and pydefect 0.10.1 for the correction", "known_error": "Seven anion vacancies' levels were 0.5 eV from measured ones on average; those tests had no larger supercell and no relaxation in the hybrid."}, "notes": ["An element's sites are numbered in the order in which the structure lists them.", "A shallow level's depth isn't the hybrid's own, since the model takes its mass and permittivity from the study in r²SCAN. In such a compound of Ti, HSE06's gap may be too wide as well as too narrow, and the levels' depths err with it.", "The remaining notes are on the crystal's structure and ground state.", "The gap in r²SCAN is typically 20 to 30% too narrow, by our tests."], "caution": "Some of these results are doubtful; see the notes after them.", "values": {"host_band_gap_eV": 3.39, "stable_charges": [2, 1, 0], "further_charges_may_be_stable": true, "transition_levels": [{"charges": "+2/+1", "above_valence_band_eV": 3.39, "below_conduction_band_eV": 0.0, "kind": "shallow donor"}, {"charges": "+1/0", "above_valence_band_eV": 3.39, "below_conduction_band_eV": 0.0, "kind": "shallow donor"}]}, "structure": {"cell": {"a": 5.574, "c": 8.021}, "sites": [["Ba", "2a", 0, 0, 0], ["Sr", "2a", 0, 0, 0.4944], ["Ti", "4b", 0, 0.5, 0.2428], ["O", "4b", 0, 0.5, 0.0125], ["O", "8c", 0.2489, 0.2489, 0.2593]], "relaxed_in": "r²SCAN", "starting_structure": "an ordered model of a disordered alloy, made by putting other elements into a structure from the Materials Project or the Crystallography Open Database and relaxing it with the learned potential PET-OMat"}, "ground_state": {"method": "r²SCAN", "program": "our DFT code", "energy_above_hull_meV_per_atom": 10, "magnetic_order": "none"}, "notes_on_the_results": {"notes": ["By its imaginary polar vibration the perfect crystal would distort at 0 K, and these numbers are for the undistorted form.", "Charges from +2 to 0 were calculated, in a supercell of 60 atoms whose images lie 9.7 Å apart. There, at one mean-value k-point, away from Γ, VASP relaxed twelve defect structures with PBEsol, and then, with r²SCAN, the best at each charge that the defect held. A relaxation stops, often at its first step in the second functional, once it is predicted to gain under 4 meV more in the first or 8 meV in the second, and that gain is counted. One that runs out of steps may have up to 50 meV left. The size correction (after Kumagai and Oba) uses a static permittivity taken as 36 to over 200 by axis. In our DFT code's perturbation theory with r²SCAN a polar vibration is imaginary, at 93i cm⁻¹, so the crystal has no static permittivity of its own, and that vibration is taken as real and very soft. Each of two sites of O had its own search through the charges. The numbers here are for the site O1, on which the defect costs least in r²SCAN, to within 0.1 eV, in mid-gap.", "VASP then relaxed the perfect cell and two of the defect's structures in HSE06, on the same lattice. The perfect cell's atoms moved by up to 0.02 Å, which gained 0.07 eV, and the defect's structures were given the same moves beforehand. The valence-band top is the perfect cell's highest level, moved by r²SCAN's step from its k-point to the true top. The gap of 3.39 eV is HSE06's by our DFT code on r²SCAN's structure, plus the 0.05 eV by which relaxing widened it at the cell's k-point.", "With r²SCAN, VASP also relaxed the states that are stable or nearly so in a larger supercell, of 130 atoms whose images lie 12.5 Å apart, and corrected them likewise. That changed their energies by −0.06 eV at +2. HSE06 wasn't run in that cell, and its energies at those charges are given the same changes.", "As the Fermi level rises through the gap, the defect's charge goes from +2 to +1, then 0. (+2/+1) is shallow: no deeper state of its electron was found, and a hydrogen-like model with a calculated band mass of 0.65 free-electron masses binds it by under 0.01 eV. (+1/0) is shallow: no deeper state of its electron was found, and a hydrogen-like model with a calculated band mass of 0.65 free-electron masses binds it by under 0.01 eV. No negative state was found to be stable in the gap.", "Counting from the valence-band top, the study from r²SCAN's energies, in HSE06's gap of 3.34 eV on r²SCAN's structure, has (+2/+1) shallow, under 0.01 eV from the conduction-band bottom by a hydrogen-like model; (+1/0) shallow, under 0.01 eV from the conduction-band bottom by a hydrogen-like model.", "At a charge of +2, its nearest Ti (at first 1.80 Å away) moves about 0.35 Å outwards.", "The defect's own relaxation in HSE06 gained 0.08 eV at +2 and 0.22 eV at +1.", "No run was made at a negative charge, since the search stops where PBEsol shows no level of the defect's own for more electrons, so such a state isn't ruled out.", "The levels on the other site are only for information, and are from r²SCAN's energies in the first supercell, counted from HSE06's valence-band top. On O2 it costs 0.15 eV more in mid-gap, and has (+2/+1) shallow, under 0.01 eV from the conduction-band bottom by a hydrogen-like model; (+1/0) shallow, under 0.01 eV from the conduction-band bottom by a hydrogen-like model."]}, "run_times": {"this_property": ["Our DFT code, r²SCAN single point, 2 runs (10 atoms): 4 s (75 k-points) and 12 s (7×7×7 k-mesh) on 4 vCPUs (AMD EPYC).", "Our DFT code, HSE06 single point with band energies (10 atoms, 75 k-points, bands at 3 k-points): 33 s on 16 vCPUs (AMD EPYC).", "Our DFT code, r²SCAN single point with band energies (10 atoms, 6×6×6 k-mesh, bands at 4 k-points): 10 s on 4 vCPUs (AMD EPYC).", "Our DFT code, r²SCAN DFPT Γ-point phonons, permittivity and Born charges with their ground state (10 atoms, 5×5×5 k-mesh, 5×5×5 k-mesh for the density and further k-points of its own for the field's response): 17 s on 16 vCPUs (AMD EPYC).", "pydefect, finite-size charge corrections, 17 runs: 2 to 4 s each on 4 vCPUs, summing to 45 s.", "Its runs, timed or not, include those on the perfect crystal, and the semilocal search for the defect's structures."]}}